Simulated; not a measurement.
{"material": "amorphous Al₀.₅Si₀.₅O₁.₂₇N₀.₃₂ on monolayer MoSe₂", "family": "amorphous insulators on monolayer channels", "design": {"channel": "MoSe2", "host": "Si", "guest": "Al", "share": 0.5, "nitrogen": 0.2}, "what": "one periodic stack of amorphous Al₀.₅Si₀.₅O₁.₂₇N₀.₃₂ and monolayer MoSe₂, with two interfaces", "formula": "Al28Mo12H8N18O75Se24Si28", "method": "A stack is periodic, with one perfect trigonal prismatic sheet of 12 formula units between the two faces of a film of the insulator. The film was melted and quenched alone by the learned potential PET-MAD, with every mass set to 25 u, and four hydrogens on each face, which extra anions balance (two H₂O in an oxide). Restraints kept it within 21 Å, the anions apart, and each hydrogen on an anion near its face. That potential, with D3's dispersion, laid the sheet on the film and set the stack's height. Then r²SCAN+rVV10 relaxed its atoms for up to about eight steps at Γ, and r²SCAN at one other k-point lined up the sheet and the film's middle by the potentials at their atoms. The insulator's edges are medians over 6 cells of the glass alone, which PET-MAD quenched and r²SCAN relaxed. They are from PBE0 with 1/ε∞ of exact exchange, in one snapshot of PET-MAD's zero-point and 300 K vibrations. The sheet is cut from the 2H crystal, as r²SCAN+rVV10 relaxes that. Its edges are the free sheet's in HSE06, each moved as spin–orbit coupling moves r²SCAN's. The code is our DFT code, but for the crystal, the spin–orbit shifts and the glass's ε∞, which are VASP's.", "check_against_measurements": {"summary": "This method failed its check, against 20 barriers for holes by photoemission on MoS₂ and WS₂ of one or more layers. A change of insulator was 1.31 eV off (root mean square), where 0.5 was allowed and predicting no change gives 1.28. The values were 1.0 eV off, and the worst, one each of TiO₂ and ZnO, 2.5 eV. Three changes of channel on silica were 0.95 eV off, against 0.57. Six conduction edges by internal photoemission were from 0.4 eV too low to 1.4 eV too high. These figures are from before hydrogen was tethered to the anions in the melt. The channel's gap, which the barrier for electrons subtracts, is unchecked, as are the density, the permittivity and the bonds.", "properties": {}}, "caveats": ["The barriers rest on the dipoles of the film's faces, which the potential and the assumed amount of hydrogen set, and the standard errors leave that out. The potential feels no long-range field, and nothing keeps a film unpolarised. So a stack's barriers are for the film's middle, between faces whose own can differ by 2 eV. An insulator that is grown on a sheet may meet it quite differently, and its screening of the sheet's gap isn't included.", "A stack has a gap if r²SCAN gives it over 0.3 eV at its one k-point. The others are averaged in, and the mean is unsound if they are the majority.", "By our own rule, a cell is partly crystallised if its cations' strongest Bragg peak is over half a perfect crystal's. Glassy ones have 0.15 to 0.4 of it, and some lie between.", "The hybrid's gaps of these glasses can miss those of real films by about 2 eV either way. Silica's is 9.9 eV against a measured 8.9 (Afanas'ev and Stesmans, 2000).", "The quick quench leaves defects in some films, such as molecules of water, or silicon with under four anions."], "this_stack": {"electron_barrier_ev": 1.41, "hole_barrier_ev": 3.683, "r2scan_gap_at_one_k_point_ev": 2.001}, "mean_of_all_stacks": {"electron_barrier_ev": 1.979, "hole_barrier_ev": 3.114, "percent_with_a_gap": 93.75}, "partly_crystallised": false, "strongest_bragg_peak_of_the_cations": 0.198, "closest_pair_across_without_hydrogen": {"atoms": "Se–O", "angstrom": 2.97}, "hydrogens_on_no_anion": 0, "oxygens_with_two_or_more_hydrogens": 0, "silicons_with_under_four_anions": 0, "quench_ps": 14.4, "structure_from_learned_potential": {"lattice_angstrom": [[11.46, 0.0, 0.0], [-5.73, 9.924, 0.0], [0.0, 0.0, 26.019]], "sites_fractional": [["Mo", 0.1743, 0.6651, 0.0538], ["Se", 0.8424, 0.3334, 0.9915], ["Se", 0.8426, 0.3327, 0.1193], ["Mo", 0.3413, 0.999, 0.0547], ["Se", 0.0069, 0.6653, 0.9911], ["Se", 0.0103, 0.667, 0.1182], ["Mo", 0.1757, 0.1663, 0.0557], ["Se", 0.8409, 0.8312, 0.9915], ["Se", 0.8427, 0.8331, 0.1189], ["Mo", 0.3425, 0.4988, 0.0552], ["Se", 0.0068, 0.1644, 0.9927], ["Se", 0.0082, 0.1657, 0.1191], ["Mo", 0.5074, 0.8317, 0.0543], ["Se", 0.1757, 0.4975, 0.991], ["Se", 0.176, 0.5011, 0.1177], ["Mo", 0.5098, 0.3328, 0.0574], ["Se", 0.1748, 0.0, 0.9913], ["Se", 0.1754, 0.9988, 0.1189], ["Mo", 0.6753, 0.666, 0.0557], ["Se", 0.3462, 0.3328, 0.9935], ["Se", 0.3408, 0.3328, 0.1199], ["Mo", 0.8421, 0.9983, 0.0552], ["Se", 0.509, 0.6649, 0.9912], ["Se", 0.508, 0.667, 0.1187], ["Mo", 0.676, 0.1673, 0.0553], ["Se", 0.3412, 0.8327, 0.9903], ["Se", 0.3396, 0.8308, 0.117], ["Mo", 0.8428, 0.4992, 0.0557], ["Se", 0.5092, 0.1683, 0.9924], ["Se", 0.5078, 0.163, 0.1196], ["Mo", 0.0085, 0.8327, 0.055], ["Se", 0.675, 0.4983, 0.993], ["Se", 0.6775, 0.5011, 0.12], ["Mo", 0.0085, 0.3326, 0.0553], ["Se", 0.6754, 0.0, 0.9914], ["Se", 0.6759, 0.9992, 0.1173], ["Al", 0.203, 0.0607, 0.5985], ["O", 0.9845, 0.3882, 0.4382], ["Si", 0.4368, 0.8575, 0.2694], ["O", 0.7584, 0.2522, 0.3863], ["O", 0.4295, 0.7516, 0.6729], ["Al", 0.6089, 0.4035, 0.7379], ["O", 0.0024, 0.1234, 0.7449], ["O", 0.161, 0.0693, 0.4571], ["O", 0.8097, 0.6598, 0.2675], ["Si", 0.3389, 0.6353, 0.7817], ["O", 0.2228, 0.2754, 0.7997], ["Si", 0.5617, 0.5151, 0.6334], ["N", 0.791, 0.8699, 0.3104], ["Al", 0.866, 0.7029, 0.7417], ["O", 0.0647, 0.1329, 0.2955], ["N", 0.2111, 0.2967, 0.8927], ["O", 0.4145, 0.2421, 0.42], ["Si", 0.6685, 0.8377, 0.7716], ["O", 0.6277, 0.8442, 0.5431], ["Si", 0.4113, 0.5967, 0.2967], ["Al", 0.059, 0.2544, 0.5371], ["O", 0.3702, 0.1247, 0.5899], ["Si", 0.3628, 0.0293, 0.8378], ["O", 0.5459, 0.4963, 0.6957], ["Si", 0.2319, 0.8775, 0.331], ["Al", 0.0478, 0.0076, 0.5166], ["O", 0.8445, 0.8796, 0.5996], ["Si", 0.3379, 0.8486, 0.4977], ["O", 0.4625, 0.0277, 0.8825], ["O", 0.7986, 0.3524, 0.5074], ["Si", 0.9811, 0.4111, 0.272], ["N", 0.6771, 0.474, 0.615], ["Al", 0.173, 0.9411, 0.7169], ["O", 0.3073, 0.4388, 0.2965], ["O", 0.5141, 0.4086, 0.5012], ["O", 0.8209, 0.3056, 0.2857], ["O", 0.4598, 0.9479, 0.5393], ["O", 0.3665, 0.7387, 0.4637], ["O", 0.6451, 0.591, 0.8756], ["Al", 0.3874, 0.4184, 0.7341], ["O", 0.6521, 0.8583, 0.3966], ["O", 0.7694, 0.1078, 0.527], ["Al", 0.9587, 0.6529, 0.3034], ["N", 0.6999, 0.8781, 0.7072], ["Si", 0.875, 0.4763, 0.802], ["O", 0.0795, 0.8167, 0.3112], ["O", 0.4388, 0.5923, 0.5336], ["O", 0.7936, 0.36, 0.8447], ["O", 0.3147, 0.9451, 0.4615], ["O", 0.9476, 0.6833, 0.4969], ["O", 0.0049, 0.1413, 0.4838], ["O", 0.5028, 0.429, 0.7833], ["Al", 0.9334, 0.1005, 0.8089], ["Si", 0.6902, 0.9311, 0.341], ["O", 0.9799, 0.2643, 0.8314], ["N", 0.4972, 0.7709, 0.7804], ["N", 0.8229, 0.0894, 0.337], ["O", 0.0358, 0.0523, 0.8445], ["Si", 0.5336, 0.3099, 0.4606], ["N", 0.6561, 0.1921, 0.5897], ["O", 0.1381, 0.2775, 0.4047], ["N", 0.2487, 0.6944, 0.746], ["Si", 0.8463, 0.5608, 0.6294], ["O", 0.4436, 0.6544, 0.3576], ["Al", 0.1369, 0.309, 0.2893], ["O", 0.2741, 0.0103, 0.363], ["N", 0.0428, 0.7865, 0.7426], ["Al", 0.2486, 0.5908, 0.6862], ["Si", 0.7098, 0.7843, 0.5686], ["O", 0.8787, 0.5636, 0.3574], ["O", 0.6827, 0.4075, 0.4309], ["O", 0.2143, 0.0778, 0.7545], ["Si", 0.0567, 0.734, 0.5458], ["N", 0.7673, 0.5254, 0.7719], ["Si", 0.7072, 0.704, 0.2971], ["O", 0.4661, 0.121, 0.791], ["Al", 0.7462, 0.5489, 0.3897], ["Si", 0.0903, 0.3909, 0.3983], ["Si", 0.9348, 0.0307, 0.3279], ["Si", 0.0691, 0.1279, 0.4296], ["Si", 0.588, 0.8059, 0.6597], ["O", 0.9837, 0.0177, 0.3859], ["O", 0.8693, 0.6966, 0.6625], ["O", 0.0645, 0.4636, 0.6749], ["O", 0.2129, 0.413, 0.5208], ["Al", 0.3029, 0.0673, 0.4248], ["Al", 0.057, 0.4865, 0.6038], ["N", 0.5633, 0.2532, 0.701], ["Si", 0.8436, 0.245, 0.3396], ["Si", 0.5478, 0.5608, 0.5043], ["O", 0.294, 0.1134, 0.8609], ["Al", 0.3248, 0.5577, 0.4772], ["O", 0.6066, 0.6891, 0.6235], ["O", 0.3315, 0.907, 0.2809], ["O", 0.8301, 0.4252, 0.6629], ["Al", 0.1343, 0.7371, 0.7866], ["N", 0.0631, 0.3534, 0.2369], ["O", 0.2328, 0.5272, 0.4162], ["O", 0.9131, 0.4029, 0.7565], ["O", 0.1163, 0.9804, 0.6575], ["O", 0.7268, 0.7258, 0.776], ["Al", 0.9699, 0.8543, 0.6257], ["O", 0.1996, 0.7435, 0.5289], ["Si", 0.8038, 0.2533, 0.55], ["Al", 0.7189, 0.0448, 0.6906], ["O", 0.5563, 0.9098, 0.3124], ["N", 0.0783, 0.8887, 0.5644], ["Al", 0.6514, 0.5692, 0.8118], ["Al", 0.6311, 0.9913, 0.5619], ["Si", 0.1891, 0.1671, 0.8542], ["Al", 0.6008, 0.6886, 0.3986], ["O", 0.6539, 0.6071, 0.3499], ["Si", 0.1608, 0.1803, 0.7449], ["O", 0.2599, 0.8787, 0.8201], ["O", 0.0103, 0.603, 0.8224], ["O", 0.4927, 0.5859, 0.448], ["N", 0.7025, 0.6616, 0.5296], ["O", 0.1208, 0.1416, 0.5654], ["O", 0.5048, 0.921, 0.2144], ["O", 0.2516, 0.7661, 0.364], ["Al", 0.1518, 0.3673, 0.8419], ["O", 0.2391, 0.556, 0.6141], ["Al", 0.3158, 0.4847, 0.5777], ["O", 0.361, 0.6912, 0.2689], ["O", 0.6377, 0.9524, 0.6294], ["Al", 0.4939, 0.1249, 0.5532], ["O", 0.327, 0.5299, 0.7321], ["O", 0.5712, 0.0216, 0.7243], ["N", 0.9886, 0.6085, 0.5932], ["Si", 0.8359, 0.7289, 0.4864], ["Al", 0.8145, 0.3481, 0.4421], ["Al", 0.648, 0.3012, 0.6383], ["O", 0.8971, 0.886, 0.4903], ["O", 0.3446, 0.964, 0.7103], ["Al", 0.3328, 0.698, 0.3935], ["O", 0.2573, 0.2856, 0.7015], ["Si", 0.9147, 0.3666, 0.6986], ["N", 0.028, 0.3632, 0.3359], ["O", 0.8388, 0.2102, 0.6866], ["O", 0.2617, 0.5374, 0.8286], ["O", 0.7549, 0.6751, 0.432], ["N", 0.9678, 0.3231, 0.5732], ["Si", 0.4847, 0.1036, 0.7305], ["N", 0.0062, 0.5642, 0.2587], ["O", 0.5614, 0.6467, 0.2696], ["O", 0.4135, 0.4341, 0.6101], ["Al", 0.4183, 0.8477, 0.7308], ["O", 0.5312, 0.1915, 0.4926], ["O", 0.7645, 0.9716, 0.8038], ["H", 0.7763, 0.5994, 0.2382], ["H", 0.0873, 0.3743, 0.1995], ["H", 0.0933, 0.6225, 0.2395], ["H", 0.5801, 0.9119, 0.2037], ["H", 0.1576, 0.2679, 0.9257], ["H", 0.5755, 0.5201, 0.8957], ["H", 0.8424, 0.3098, 0.848], ["H", 0.5559, 0.0934, 0.8773]]}, "structure_after_r2scan": {"lattice_angstrom": [[11.46, 0.0, 0.0], [-5.73, 9.924, 0.0], [0.0, 0.0, 26.019]], "sites_fractional": [["Mo", 0.2018, 0.6579, 0.0561], ["Se", 0.8692, 0.3244, 0.9938], ["Se", 0.8697, 0.3249, 0.1218], ["Mo", 0.3693, 0.9908, 0.0572], ["Se", 0.0342, 0.6575, 0.9928], ["Se", 0.0374, 0.6589, 0.1209], ["Mo", 0.2033, 0.1576, 0.0578], ["Se", 0.8683, 0.8235, 0.9934], ["Se", 0.87, 0.824, 0.1217], ["Mo", 0.3703, 0.4909, 0.0575], ["Se", 0.0341, 0.1553, 0.9945], ["Se", 0.036, 0.157, 0.1216], ["Mo", 0.5344, 0.8236, 0.0572], ["Se", 0.2027, 0.4902, 0.9933], ["Se", 0.2039, 0.4931, 0.1202], ["Mo", 0.5375, 0.3248, 0.0592], ["Se", 0.2029, 0.9916, 0.9932], ["Se", 0.2029, 0.9906, 0.1213], ["Mo", 0.7028, 0.658, 0.0579], ["Se", 0.3734, 0.3244, 0.9948], ["Se", 0.369, 0.3245, 0.1222], ["Mo", 0.8689, 0.9896, 0.0578], ["Se", 0.5362, 0.6575, 0.9936], ["Se", 0.5355, 0.6582, 0.1215], ["Mo", 0.7032, 0.1581, 0.0581], ["Se", 0.3692, 0.8249, 0.9925], ["Se", 0.3657, 0.8219, 0.12], ["Mo", 0.8698, 0.4914, 0.0578], ["Se", 0.5377, 0.1599, 0.9947], ["Se", 0.5355, 0.1558, 0.1222], ["Mo", 0.0359, 0.8247, 0.0572], ["Se", 0.7025, 0.4906, 0.9945], ["Se", 0.7048, 0.493, 0.1226], ["Mo", 0.0355, 0.3237, 0.0576], ["Se", 0.7025, 0.9912, 0.9938], ["Se", 0.7027, 0.9898, 0.1209], ["Al", 0.1965, 0.0628, 0.5981], ["O", 0.9785, 0.3909, 0.4378], ["Si", 0.4371, 0.8656, 0.2697], ["O", 0.7521, 0.2521, 0.3866], ["O", 0.4225, 0.753, 0.6716], ["Al", 0.6006, 0.4061, 0.737], ["O", 0.9937, 0.1269, 0.7434], ["O", 0.1538, 0.0697, 0.4569], ["O", 0.803, 0.6599, 0.267], ["Si", 0.3333, 0.6403, 0.781], ["O", 0.2221, 0.2863, 0.7949], ["Si", 0.5519, 0.5147, 0.6341], ["N", 0.7841, 0.8711, 0.3103], ["Al", 0.8582, 0.7053, 0.7414], ["O", 0.0599, 0.1342, 0.2962], ["N", 0.2199, 0.3093, 0.8884], ["O", 0.4067, 0.2406, 0.4192], ["Si", 0.6626, 0.8409, 0.7712], ["O", 0.6212, 0.8435, 0.5415], ["Si", 0.4065, 0.601, 0.2953], ["Al", 0.0508, 0.2543, 0.5368], ["O", 0.363, 0.1246, 0.5884], ["Si", 0.3579, 0.0309, 0.8367], ["O", 0.5336, 0.4959, 0.6961], ["Si", 0.2251, 0.8772, 0.3298], ["Al", 0.0404, 0.0074, 0.5162], ["O", 0.8371, 0.8777, 0.5989], ["Si", 0.3307, 0.8486, 0.4973], ["O", 0.4496, 0.0194, 0.8819], ["O", 0.7926, 0.3548, 0.5071], ["Si", 0.9722, 0.409, 0.2706], ["N", 0.6692, 0.476, 0.616], ["Al", 0.1663, 0.9441, 0.7166], ["O", 0.3002, 0.4434, 0.295], ["O", 0.5056, 0.4074, 0.5002], ["O", 0.8131, 0.3039, 0.2857], ["O", 0.4536, 0.948, 0.5383], ["O", 0.3585, 0.7387, 0.4629], ["O", 0.6381, 0.5937, 0.8756], ["Al", 0.3719, 0.4128, 0.7378], ["O", 0.6475, 0.8577, 0.3976], ["O", 0.7616, 0.1091, 0.5259], ["Al", 0.9519, 0.652, 0.3018], ["N", 0.6928, 0.8793, 0.7068], ["Si", 0.8673, 0.4774, 0.8008], ["O", 0.0734, 0.816, 0.309], ["O", 0.4316, 0.5926, 0.5328], ["O", 0.7817, 0.3661, 0.8446], ["O", 0.3054, 0.9444, 0.4615], ["O", 0.9418, 0.6841, 0.4967], ["O", 0.9961, 0.1403, 0.4837], ["O", 0.4969, 0.4293, 0.7838], ["Al", 0.9291, 0.1059, 0.8085], ["Si", 0.6844, 0.9324, 0.3424], ["O", 0.9777, 0.2702, 0.8306], ["N", 0.4912, 0.7761, 0.7793], ["N", 0.8176, 0.09, 0.3378], ["O", 0.039, 0.0633, 0.8414], ["Si", 0.5265, 0.3094, 0.4594], ["N", 0.6489, 0.1934, 0.5888], ["O", 0.129, 0.2768, 0.4049], ["N", 0.2427, 0.6972, 0.7445], ["Si", 0.8385, 0.562, 0.6294], ["O", 0.4377, 0.6559, 0.3567], ["Al", 0.1314, 0.3098, 0.2886], ["O", 0.2651, 0.0084, 0.3627], ["N", 0.0356, 0.7903, 0.7427], ["Al", 0.2424, 0.5922, 0.6859], ["Si", 0.7022, 0.7835, 0.5678], ["O", 0.874, 0.5653, 0.3567], ["O", 0.6753, 0.4074, 0.43], ["O", 0.2079, 0.0833, 0.7526], ["Si", 0.0506, 0.7356, 0.5456], ["N", 0.761, 0.5281, 0.7709], ["Si", 0.7017, 0.7051, 0.2963], ["O", 0.4616, 0.1214, 0.7898], ["Al", 0.7411, 0.5498, 0.3889], ["Si", 0.0831, 0.3913, 0.3976], ["Si", 0.9288, 0.0311, 0.3279], ["Si", 0.0606, 0.1271, 0.4295], ["Si", 0.5812, 0.8069, 0.6592], ["O", 0.9765, 0.0161, 0.3861], ["O", 0.8627, 0.6981, 0.6626], ["O", 0.0575, 0.4667, 0.675], ["O", 0.2053, 0.4131, 0.5201], ["Al", 0.2941, 0.066, 0.4243], ["Al", 0.0497, 0.4877, 0.6035], ["N", 0.555, 0.2556, 0.6999], ["Si", 0.837, 0.2452, 0.3397], ["Si", 0.5404, 0.5602, 0.5035], ["O", 0.2946, 0.1213, 0.858], ["Al", 0.3165, 0.557, 0.4765], ["O", 0.5979, 0.689, 0.6231], ["O", 0.3281, 0.9108, 0.2806], ["O", 0.8232, 0.4254, 0.6617], ["Al", 0.128, 0.7389, 0.7856], ["N", 0.0532, 0.3487, 0.2363], ["O", 0.2267, 0.5272, 0.4152], ["O", 0.8994, 0.3984, 0.7556], ["O", 0.1092, 0.9824, 0.657], ["O", 0.7194, 0.7272, 0.7755], ["Al", 0.9635, 0.8555, 0.6254], ["O", 0.1934, 0.7438, 0.5291], ["Si", 0.7965, 0.2543, 0.5496], ["Al", 0.7134, 0.0459, 0.6891], ["O", 0.5488, 0.9128, 0.3159], ["N", 0.0728, 0.8904, 0.564], ["Al", 0.6448, 0.5702, 0.812], ["Al", 0.6245, 0.9901, 0.5605], ["Si", 0.1926, 0.1776, 0.8511], ["Al", 0.5931, 0.6876, 0.3979], ["O", 0.6494, 0.6089, 0.3494], ["Si", 0.1515, 0.1831, 0.7419], ["O", 0.2534, 0.8817, 0.8181], ["O", 0.0054, 0.6016, 0.8204], ["O", 0.4847, 0.5846, 0.4472], ["N", 0.6948, 0.6598, 0.5294], ["O", 0.1128, 0.1417, 0.5651], ["O", 0.5143, 0.9388, 0.2174], ["O", 0.2432, 0.7644, 0.3626], ["Al", 0.1484, 0.3755, 0.8416], ["O", 0.2318, 0.5553, 0.6139], ["Al", 0.309, 0.4852, 0.5771], ["O", 0.3611, 0.6993, 0.2675], ["O", 0.6328, 0.9525, 0.628], ["Al", 0.4872, 0.1251, 0.552], ["O", 0.3208, 0.5319, 0.7324], ["O", 0.5649, 0.0242, 0.7217], ["N", 0.9814, 0.6105, 0.5933], ["Si", 0.8286, 0.7279, 0.4863], ["Al", 0.8081, 0.3492, 0.4418], ["Al", 0.6397, 0.3024, 0.6373], ["O", 0.8898, 0.8851, 0.4903], ["O", 0.3374, 0.9664, 0.7093], ["Al", 0.3257, 0.6983, 0.3925], ["O", 0.2481, 0.2883, 0.6985], ["Si", 0.9068, 0.3669, 0.6976], ["N", 0.0209, 0.3632, 0.3354], ["O", 0.8333, 0.2112, 0.6843], ["O", 0.2558, 0.5456, 0.8285], ["O", 0.7476, 0.6728, 0.4321], ["N", 0.9603, 0.3238, 0.5728], ["Si", 0.4788, 0.1059, 0.7292], ["N", 0.9958, 0.5612, 0.2569], ["O", 0.5562, 0.6478, 0.269], ["O", 0.4065, 0.4336, 0.6087], ["Al", 0.4121, 0.8508, 0.7294], ["O", 0.5257, 0.1913, 0.4913], ["O", 0.7611, 0.9744, 0.8033], ["H", 0.7794, 0.6162, 0.2336], ["H", 0.0825, 0.3752, 0.1997], ["H", 0.0792, 0.6184, 0.2354], ["H", 0.5985, 0.9444, 0.2086], ["H", 0.1922, 0.2925, 0.9256], ["H", 0.5635, 0.5279, 0.8954], ["H", 0.8263, 0.314, 0.8515], ["H", 0.5275, 0.1024, 0.8923]]}, "definitions": "The barrier for holes is the channel's valence edge less the insulator's, and that for electrons is the insulator's conduction edge less the channel's. By our own rule, the glass's valence edge passes over one filled level for every 20 anions, which in oxides usually puts it 0.2 to 0.7 eV under the highest, and with nitrogen can put it further. Its conduction edge passes over up to as many empty levels that are spread over fewer than ten atoms.", "run_times": ["r²SCAN and HSE06 on the channel in our DFT code, 2 runs (3 to 12 atoms): 10 to 58 s each on 16 vCPUs (AMD EPYC).", "melt, quench and vibrations of the glass with PET-MAD, 6 runs (124 atoms): 2,225 to 3,241 s each on 4 vCPUs (AMD EPYC).", "r²SCAN relaxation of the glass in our DFT code, 6 runs (124 atoms): 115 to 308 s each on 16 vCPUs (AMD EPYC, Intel Xeon).", "levels of the glass in our DFT code, once with HSE06 and twice with dielectric-dependent PBE0, 6 runs (124 atoms): 202 to 381 s each on 16 vCPUs (AMD EPYC, Intel Xeon).", "melt and quench of the film with PET-MAD, 16 runs (157 atoms): 2,456 to 3,215 s each on 4 vCPUs (AMD EPYC).", "relaxation of the sheet on the film with PET-MAD and D3, 16 runs (193 atoms): 375 to 791 s each on 4 vCPUs (AMD EPYC).", "r²SCAN+rVV10 relaxation of the stack in our DFT code, 16 runs (193 atoms): 83 to 189 s each on 16 vCPUs (AMD EPYC, Intel Xeon)."]}